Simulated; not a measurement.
{"formula": "Rb2Zn(CO3)2", "space_group": "C2/m", "property": "relaxed structure and formation energy", "method": {"name": "r²SCAN", "program": "dft", "known_error": "On oxides and halides in our tests, it missed measured formation enthalpies by 0.07 eV per atom and volumes by 1% on average. Its competing phases and elements may have used any of our builds. Put on one zero, their energies agreed within 0.13 meV per atom in nine of ten, but about one magnetic run in fifty ended in another state."}, "notes": ["A learned potential took the relaxation's first steps, and DFT finished it. No distortion of lower symmetry was looked for, except any that an order of spins or orbitals brings, so the crystal may be unstable against one.", "The hull is built from a list of measured and predicted phases of these elements, in the same method. Most of those were relaxed by a learned potential and then loosely by DFT, which in a few left the potential's cell as it was.", "A label such as O1 counts that element's sites, in the structure's order.", "The formation energy is relative to bcc Rb, hcp Zn, graphite and O₂ molecules.", "Our list of phases has no other structure of this formula, so none was compared.", "The gap in r²SCAN is typically 20 to 30% too narrow, by our tests."], "values": {"formation_energy_eV_per_atom": -1.707, "energy_above_hull_meV_per_atom": 37, "cohesive_energy_eV_per_atom": 4.91, "band_gap_eV": 3.47, "gap_is_direct": false, "least_direct_gap_eV": 3.58, "density_g_per_cm3": 3.5, "volume_Å3_per_atom": 15.38, "magnetic_order": "none", "dimensions_of_bonding": 3, "is_polar": false, "nearest_neighbours_Å": {"C–O": 1.25, "Zn–O": 1.99, "Rb–O": 2.87}, "neighbours": {"Rb": "9 O at 2.87 to 3.33 Å", "Zn": "4 O at 1.99 Å [ZnO₄ square]", "C": "3 O (1 at 1.25 and 2 at 1.31 Å)", "O1": "1 C at 1.25 Å and 3 Rb (1 at 2.87 and 2 at 2.91 Å)", "O2": "1 C at 1.31 Å, 1 Zn at 1.99 Å (C–O–Zn 120°) and 3 Rb (1 at 2.95, 1 at 2.99 and 1 at 3.33 Å)"}, "shortest_distances_of_other_pairs_Å": {"Rb–C": 3.46, "Rb–Zn": 3.62, "Rb–Rb": 3.9}, "lowest_mixture_of_other_formulas": [{"formula": "Rb2CO3", "space_group": "P2_1/c", "share_of_atoms": 0.545, "formation_energy_eV_per_atom": -1.885, "structure_is_from": "the Materials Project"}, {"formula": "ZnCO3", "space_group": "R-3c", "share_of_atoms": 0.455, "formation_energy_eV_per_atom": -1.574, "structure_is_from": "the Materials Project"}], "energy_above_that_mixture_meV_per_atom": 37}, "structure": {"cell": {"a": 11.468, "b": 4.982, "c": 6.602, "beta": 116.24}, "sites": [["Rb", "4i", 0.1882, 0, 0.6816], ["Zn", "2a", 0, 0, 0], ["C", "4i", 0.4879, 0, 0.2089], ["O", "4i", 0.368, 0, 0.1515], ["O", "8j", 0.0538, 0.2762, 0.2425]], "relaxed_in": "r²SCAN", "before_relaxation": {"source": "a calculated one from the Alexandria database", "space_group": "C2/m", "cell": {"a": 12.002, "b": 5.031, "c": 6.799, "beta": 118.27}, "sites": [["Rb", "4i", 0.1901, 0, 0.6875], ["Zn", "2a", 0, 0, 0], ["C", "4i", 0.4946, 0, 0.2123], ["O", "4i", 0.3781, 0, 0.1592], ["O", "8j", 0.0592, 0.2766, 0.2443]]}}, "notes_on_the_results": {"notes": ["Through its 4 O, Zn shares corners with 4 C. Through its 3 O, C shares corners with 2 Zn. That count leaves out Rb.", "No moments survive from a start with parallel spins.", "The band gap is indirect, from the zone-boundary point k = (1, 0, −0.5) to Γ. The least direct gap lies at Γ. Here k is in the reciprocal axes of the conventional cell."]}, "run_times": {"relaxation_and_ground_state": ["The learned potential PET-MAD, first guess at the structure, which DFT may not use (11 atoms): 10 s on 4 vCPUs (AMD EPYC).", "r²SCAN single point, 2 runs (11 atoms): 9 s (60 k-points, spin-polarised) and 16 s (240 k-points) on 4 vCPUs (Intel Xeon).", "r²SCAN relaxation (11 atoms, 60 k-points, 8 steps): 17 s on 4 vCPUs (Intel Xeon).", "r²SCAN single point with band energies (11 atoms, 60 k-points, bands at 113 k-points): 6 s on 16 vCPUs (Intel Xeon).", "r²SCAN single point with band energies (11 atoms, 60 k-points, bands at 15 k-points): 10 s on 4 vCPUs (Intel Xeon).", "Together these used 5.7 vCPU-minutes."]}}